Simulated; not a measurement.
{"formula": "Cu3NbSeS3", "space_group": "R3m", "property": "band gap", "method": {"name": "HSE06, without phonons or spin–orbit coupling, but for the values that name the coupling", "program": "dft", "known_error": "In our tests on nine compounds of Cu with an early transition metal, HSE06 was usually too wide, by 0.3 eV on average, and in two such oxides of Ag it was within 0.25."}, "notes": ["HSE06's band edges were sought on its k-mesh, at points where the ground state's bands lie at or near their edges, and where its own levels pointed to a narrower gap. So a place that symmetry doesn't fix is usually taken from those bands, and is only rough.", "Coordinates of k are in the reciprocal axes of the conventional cell."], "structure": {"cell": {"a": 7.885, "c": 9.412}, "sites": [["Cu", "9b", 0.1637, 0.8363, 0], ["Nb", "3a", 0, 0, 0.1705], ["Se", "3a", 0, 0, 0.4296], ["S", "9b", 0.1743, 0.8257, 0.7528]], "relaxed_in": "r²SCAN", "starting_structure": "a calculated one from the Open Quantum Materials Database"}, "values": {"band_gap_eV": 2.47, "gap_type": "indirect", "valence_top_at": "zone-boundary point k = (0, 1, 0.5)", "conduction_bottom_at": "zone-boundary point k = (0.5, 0, 0.5)", "least_direct_gap_eV": 3.0, "least_direct_gap_at": "near k = (0, 0.77, 0.7)", "band_gap_with_spin_orbit_eV": 2.46}, "ground_state": {"method": "r²SCAN", "program": "dft", "energy_above_hull_meV_per_atom": 0, "band_gap_eV": 1.73, "magnetic_order": "none"}, "notes_on_the_results": {"notes": ["The gap with spin–orbit coupling is HSE06's, less the 0.01 eV that the coupling takes from the gap in r²SCAN on this structure."]}, "run_times": {"this_property": ["HSE06 single point with band energies (8 atoms, 54 k-points, bands at 5 k-points): 29 s on 16 vCPUs (AMD EPYC).", "r²SCAN+SOC single point with band energies (8 atoms, 54 k-points, with a search for the band edges over many further k-points): 18 s on 16 vCPUs (AMD EPYC).", "Together these used 13 vCPU-minutes.", "Of these, the runs added for a study of the band edges with spin–orbit coupling (methods run: r²SCAN+SOC) used 4.8 vCPU-minutes.", "A calculation may also rest on runs that weren't added for it."]}}